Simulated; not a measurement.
{"formula": "RbNbOI4", "space_group": "C2", "property": "band gap", "method": {"name": "HSE06, without phonons or spin–orbit coupling, but for the values that name the coupling", "program": "dft", "known_error": "We have no test on such crystals, and in our tests on other compounds of early transition metals HSE06 was usually wider than the measured gap, mostly an edge of absorption, by 0.4 to 1.0 eV."}, "notes": ["HSE06's band edges were sought on its k-mesh, at points where the ground state's bands lie at or near their edges, and where its own levels pointed to a narrower gap. So a place that symmetry doesn't fix is usually taken from those bands, and is only rough.", "The change that spin–orbit coupling makes to the gap is from HSE06 made self-consistent with it.", "Coordinates of k are in the reciprocal axes of the conventional cell."], "values": {"band_gap_eV": 1.58, "gap_type": "indirect", "valence_top_at": "near k = (0.75, 0, −0.25)", "conduction_bottom_at": "Γ", "least_direct_gap_eV": 1.62, "least_direct_gap_at": "Γ", "band_gap_with_spin_orbit_eV": 1.44, "gap_type_with_spin_orbit": "direct, or nearly so", "least_direct_gap_with_spin_orbit_eV": 1.44}, "structure": {"cell": {"a": 14.423, "b": 4.119, "c": 8.389, "beta": 107.33}, "sites": [["Rb", "2a", 0, 0, 0], ["Nb", "2b", 0, 0.5763, 0.5], ["O", "2b", 0, 0.0018, 0.5], ["I", "4c", 0.1417, 0.4965, 0.3405], ["I", "4c", 0.1464, 0.4985, 0.8036]], "relaxed_in": "r²SCAN+rVV10", "starting_structure": "a calculated one, made by putting other elements into a structure from the Materials Project or the Crystallography Open Database and relaxing it with the learned potential PET-OMat"}, "ground_state": {"method": "r²SCAN+rVV10", "program": "dft", "energy_above_hull_meV_per_atom": 11, "band_gap_eV": 1.01, "band_gap_with_spin_orbit_eV": 0.91, "magnetic_order": "none"}, "run_times": {"this_property": ["HSE06 single point with band energies, 2 runs (7 atoms): 15 s (16 k-points, bands at 3 k-points) and 74 s (80 k-points, bands at 6 k-points) on 16 vCPUs (Intel Xeon).", "HSE06+SOC single point with band energies (7 atoms, 16 k-points, bands at 3 k-points): 94 s on 16 vCPUs (Intel Xeon).", "Together these used 49 vCPU-minutes."]}}